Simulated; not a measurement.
{"formula": "Y6CuSe3S2", "space_group": "C2/m", "property": "relaxed structure and formation energy", "method": {"name": "r²SCAN", "program": "dft", "known_error": "On compounds other than oxides and halides in our tests, it missed measured formation enthalpies by 0.06 eV per atom and volumes by 1.6% on average. Its competing phases and elements may have used any of our builds. Put on one zero, their energies agreed within 0.13 meV per atom in nine of ten, but about one magnetic run in fifty ended in another state."}, "notes": ["A learned potential took the relaxation's first steps, and DFT finished it. No distortion of lower symmetry was looked for, except any that an order of spins or orbitals brings, so the crystal may be unstable against one.", "The hull is built from a list of measured and predicted phases of these elements, in the same method. Most of those were relaxed by a learned potential and then loosely by DFT, which in a few left the potential's cell as it was.", "In our tests the cohesive energies of 22 transition metals missed by 0.4 eV per atom on average, and a compound carries its elements' errors in proportion.", "The states at the Fermi level are averaged over about 0.1 eV.", "A label such as Y1 counts that element's sites, in the structure's order.", "The formation energy is relative to hcp Y (ferromagnetic in r²SCAN, unlike the real metal; the moments lower that metal by about 40 meV per Y atom), fcc Cu, trigonal Se and orthorhombic S₈.", "Our list of phases has no other structure of this formula, so none was compared."], "structure": {"cell": {"a": 6.949, "b": 12.019, "c": 7.014, "beta": 109.26}, "sites": [["Y", "4i", 0.2485, 0, 0.7663], ["Y", "8j", 0.24, 0.1632, 0.2321], ["Cu", "2a", 0, 0, 0], ["Se", "2d", 0, 0.5, 0.5], ["Se", "4h", 0, 0.1712, 0.5], ["S", "4g", 0, 0.3343, 0]], "relaxed_in": "r²SCAN", "before_relaxation": {"source": "a calculated one from the Alexandria database", "space_group": "C2/m", "cell": {"a": 6.963, "b": 12.056, "c": 7.024, "beta": 109.35}, "sites": [["Y", "4i", 0.2524, 0, 0.7653], ["Y", "8j", 0.2426, 0.1654, 0.2337], ["Cu", "2a", 0, 0, 0], ["Se", "2d", 0, 0.5, 0.5], ["Se", "4h", 0, 0.1696, 0.5], ["S", "4g", 0, 0.3343, 0]]}}, "values": {"formation_energy_eV_per_atom": -1.84, "energy_above_hull_meV_per_atom": 0, "cohesive_energy_eV_per_atom": 5.35, "band_gap_eV": 0.0, "states_at_fermi_level_per_eV_per_atom": 0.35, "unenhanced_sommerfeld_coefficient_mJ_per_K2_per_mol_of_atoms": 0.82, "density_g_per_cm3": 5.39, "volume_Å3_per_atom": 23.04, "magnetic_order": "none", "dimensions_of_bonding": 3, "is_polar": false, "nearest_neighbours_Å": {"Y–Cu": 2.74, "Y–S": 2.8, "Y–Se": 2.9}, "neighbours": {"Y1": "1 Cu at 2.75 Å, 2 S at 2.80 Å and 3 Se (2 at 2.93 and 1 at 2.95 Å)", "Y2": "1 Cu at 2.74 Å, 2 S at 2.80 and 2.81 Å and 3 Se (2 at 2.90 and 1 at 2.92 Å)", "Cu": "6 Y (4 at 2.74 and 2 at 2.75 Å) [octahedron]", "Se1": "6 Y (4 at 2.90 and 2 at 2.95 Å)", "Se2": "6 Y (2 at 2.90, 2 at 2.92 and 2 at 2.93 Å)", "S": "6 Y (4 at 2.80 and 2 at 2.81 Å)"}, "shortest_distances_of_other_pairs_Å": {"Y–Y": 3.82}, "lowest_mixture_of_other_formulas": [{"formula": "Y6CuSe5", "space_group": "C2/m", "share_of_atoms": 0.6, "formation_energy_eV_per_atom": -1.765, "structure_is_from": "Alexandria"}, {"formula": "Y6CuS5", "space_group": "C2/m", "share_of_atoms": 0.4, "formation_energy_eV_per_atom": -1.947, "structure_is_from": "Alexandria"}], "energy_above_that_mixture_meV_per_atom": -2}, "notes_on_the_results": {"notes": ["Through its 3 Se and 2 S, each Y shares edges with 8 Y, and corners with 9 Y (Y–S/Se–Y 85 to 180°). That count leaves out Cu.", "The relaxed crystal is itself among the listed phases, one from Alexandria.", "No lower state came from starting with parallel spins."]}, "run_times": {"relaxation_and_ground_state": ["The learned potential PET-MAD, first guess at the structure, which DFT may not use (12 atoms): 11 s on 4 vCPUs (AMD EPYC).", "r²SCAN single point, 2 runs (12 atoms): 21 s (5×5×5 k-mesh, light settings) and 39 s (32 k-points, spin-polarised) on 4 vCPUs (AMD EPYC).", "r²SCAN single point, 3 runs (12 atoms): from 11 s to 14 s (both of those: 5×5×5 k-mesh, spin-polarised, light settings) on 16 vCPUs (AMD EPYC), summing to 38 s.", "r²SCAN relaxation (12 atoms, 135 k-points, 5 steps): 16 s on 16 vCPUs (AMD EPYC).", "r²SCAN single point with band energies (12 atoms, 192 k-points, bands at 244 k-points): 22 s on 16 vCPUs (AMD EPYC).", "Together these used 25 vCPU-minutes."]}}